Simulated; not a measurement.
{"formula": "La2Fe5C4", "space_group": "Fmmm", "property": "magnetic ground state among collinear orders", "method": {"name": "r²SCAN", "program": "dft", "known_error": "On metals of V to Ni other than oxides and halides in our tests, it told rightly whether a magnet has a net moment or is an antiferromagnet in 82 of 96, made strong magnets' net moments 14% too large on average, and gave moments to 13 of 22 that have no magnetic order. Its competing phases and elements may have used any of our builds. Put on one zero, their energies agreed within 0.13 meV per atom in nine of ten, but about one magnetic run in fifty ended in another state."}, "notes": ["The moments are spins alone, and a site's is that within a sphere whose radius is about 0.4 of its atom's shortest bond.", "A label such as Fe1 counts that element's sites, in the structure's order.", "Moments that are too large can reverse the polarisation's sign, as they do in iron.", "r²SCAN puts the magnetic metals Cr, Fe and Co too low in energy beside many of their compounds, so one that has been made can seem unstable, most of all where that element is among its competing phases.", "In our tests r²SCAN made most magnetic metals' net moments too large, a few by over half. A weak moment can be several times too large, and even a large one may not be real."], "caution": "Some of these results are doubtful; see the notes after them.", "structure": {"cell": {"a": 4.944, "b": 10.214, "c": 10.258}, "sites": [["La", "8i", 0, 0, 0.349], ["Fe", "4a", 0, 0, 0], ["Fe", "8e", 0.25, 0.25, 0], ["Fe", "8f", 0.25, 0.25, 0.25], ["C", "16m", 0, 0.1586, 0.1323]], "relaxed_in": "r²SCAN", "starting_structure": "a calculated one from the Alexandria database"}, "values": {"magnetic_order": "ferrimagnetic", "kind_of_order_is_decided_in_this_method": true, "net_moment_μB_per_formula_unit": 2.93, "magnetisation_T": 0.26, "site_moments_μB": {"La": -0.11, "Fe1": 1.35, "Fe2": 2.2, "Fe3": -1.12}, "spin_polarisation_at_fermi_level_percent": -30, "list_of_orders": [{"order": "the ground state's order (spins opposed in none of the Fe2–Fe2 pairs at 2.47 Å, all of the Fe2–Fe3 pairs at 2.56 Å, none of the Fe1–Fe2 pairs at 2.84 Å and none of the Fe2–Fe2 pairs at 5.13 Å)", "energy_meV_per_magnetic_atom": 0}, {"order": "spins opposed in none of the Fe2–Fe2 pairs at 2.47 Å, none of the Fe1–Fe2 pairs at 2.84 Å and all of the Fe2–Fe2 pairs at 5.13 Å (1.6 to 2.1 μB on only 3/5 of the Fe)", "energy_meV_per_magnetic_atom": 36}, {"order": "spins opposed in none of the Fe2–Fe2 pairs at 2.47 Å, all of the Fe2–Fe3 pairs at 2.56 Å, all of the Fe1–Fe2 pairs at 2.84 Å and none of the Fe2–Fe2 pairs at 5.13 Å", "energy_meV_per_magnetic_atom": 37}, {"order": "spins opposed in all of the Fe2–Fe2 pairs at 2.47 Å, all of the Fe2–Fe3 pairs at 2.56 Å, half of the Fe1–Fe2 pairs at 2.84 Å and none of the Fe2–Fe2 pairs at 5.13 Å", "energy_meV_per_magnetic_atom": 55}]}, "ground_state": {"method": "r²SCAN", "program": "dft", "energy_above_hull_meV_per_atom": 223}, "notes_on_the_results": {"notes": ["By their coarse meshes of k-points, the list's energies can be several meV off.", "The polarisation is averaged over about 0.1 eV, and is negative since it favours the minority spin.", "Spins are parallel out to 2.47 Å, and opposed in all of the Fe2–Fe3 pairs at 2.56 Å and in none of the Fe1–Fe2 pairs at 2.84 Å.", "This is the lowest state found from 31 collinear starts. The list's distances and energies, per Fe, are from rougher runs with fewer k-points, on one structure close to the final one. With the two compared states relaxed and with the full k-points, this state lies 53 meV per Fe below the state that parallel spins led to. Some spins of a parallel start turned over by themselves, so there is no relaxed parallel state to compare with. The list leaves out further states, from +57 up."]}}